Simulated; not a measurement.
{"formula": "C8H16O5Sn", "space_group": "C2/c", "property": "Bader charges", "method": {"name": "r²SCAN+rVV10, with Bader's analysis of the density", "program": "our DFT code", "known_error": "In our tests on over 100 crystals, our DFT code's and VASP's mean charges of an element differed by 0.01 e in the median, and by about 0.3 e at most, in perchlorates, where our DFT code's match a calculation with all the electrons."}, "notes": ["Sites are numbered by element in the order of the structure's list, and are given only where an element's atoms differ by 0.05 e or more.", "A Bader charge is not an oxidation state: in a salt it's usually smaller, and in an alloy it also counts how the atoms share the space.", "Our own script averages the atoms' charges, and gives any maximum of the density on a bond between two like atoms of a non-metal or metalloid to those atoms.", "The values leave out spin–orbit coupling.", "The remaining notes are on the crystal's structure and ground state.", "The gap in r²SCAN+rVV10 is typically 20 to 30% too narrow, by our tests."], "structure": {"cell": {"a": 16.526, "b": 6.35, "c": 11.549, "beta": 117.95}, "sites": [["Sn", "4e", 0, 0.1397, 0.25], ["H", "8f", 0.0036, 0.416, 0.8198], ["H", "8f", 0.1654, 0.1173, 0.4524], ["H", "8f", 0.1596, 0.2053, 0.8176], ["H", "8f", 0.1693, 0.2784, 0.331], ["H", "8f", 0.1734, 0.0411, 0.7067], ["H", "8f", 0.1771, 0.3041, 0.1316], ["H", "8f", 0.1741, 0.4199, 0.6166], ["H", "8f", 0.1883, 0.4228, 0.0017], ["C", "8f", 0.0029, 0.1175, 0.9844], ["C", "8f", 0.1463, 0.1256, 0.3481], ["C", "8f", 0.1894, 0.0553, 0.81], ["C", "8f", 0.2069, 0.4375, 0.1055], ["O", "4e", 0, 0.4908, 0.25], ["O", "8f", 0.0015, 0.2516, 0.0626], ["O", "8f", 0.0086, 0.1563, 0.8818]], "relaxed_in": "r²SCAN+rVV10", "starting_structure": "a measured one from the Crystallography Open Database"}, "values": {"mean_charges_e": {"Sn": 2.08, "H": 0.09, "C": 0.36, "O": -1.26}, "charges_of_unlike_sites_e": {"H1": 0.65, "H2": 0.02, "H3": 0.01, "H4": 0.02, "H5": -0.03, "H6": 0.01, "H7": 0.01, "H8": 0.0, "C1": 1.74, "C2": -0.36, "C3": 0.06, "C4": -0.01}, "mean_basin_volumes_Å3": {"Sn": 12.3, "H": 6.5, "C": 8.5, "O": 15.8}}, "ground_state": {"method": "r²SCAN+rVV10", "program": "our DFT code", "energy_above_hull_meV_per_atom": 119, "magnetic_order": "none"}, "run_times": {"this_property": ["Our DFT code, r²SCAN+rVV10 single point with Bader charges (60 atoms, 72 k-points): 27 s on 16 vCPUs (AMD EPYC)."]}}